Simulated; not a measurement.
{"formula": "MgHf2Pd9", "space_group": "P4/mmm", "property": "Bader charges", "method": {"name": "r²SCAN, with Bader's analysis of the density", "program": "our DFT code", "known_error": "In our tests on over 100 crystals, our DFT code's and VASP's mean charges of an element differed by 0.01 e in the median, and by about 0.3 e at most, in perchlorates, where our DFT code's match a calculation with all the electrons."}, "notes": ["Sites are numbered by element in the order of the structure's list, and are given only where an element's atoms differ by 0.05 e or more.", "A Bader charge is not an oxidation state: in a salt it's usually smaller, and in an alloy it also counts how the atoms share the space.", "Our own script averages the atoms' charges, and gives any maximum of the density on a bond between two like atoms of a non-metal or metalloid to those atoms.", "Electrons between the atoms, as in an electride, count as an atom's unless the density has a maximum there.", "The values leave out spin–orbit coupling."], "structure": {"cell": {"a": 3.975, "c": 11.865}, "sites": [["Mg", "1a", 0, 0, 0], ["Hf", "2g", 0, 0, 0.3277], ["Pd", "1c", 0.5, 0.5, 0], ["Pd", "2e", 0, 0.5, 0.5], ["Pd", "2h", 0.5, 0.5, 0.3346], ["Pd", "4i", 0, 0.5, 0.1679]], "relaxed_in": "r²SCAN", "starting_structure": "a calculated one from the Alexandria database"}, "values": {"mean_charges_e": {"Mg": 1.6, "Hf": 1.85, "Pd": -0.59}, "charges_of_unlike_sites_e": {"Pd1": -0.62, "Pd2": -0.57, "Pd3": -0.57, "Pd4": -0.6}, "mean_basin_volumes_Å3": {"Mg": 5.6, "Hf": 12.3, "Pd": 17.5}}, "ground_state": {"method": "r²SCAN", "program": "our DFT code", "energy_above_hull_meV_per_atom": 0, "magnetic_order": "none"}, "run_times": {"this_property": ["Our DFT code, r²SCAN single point with Bader charges (12 atoms, 486 k-points): 43 s on 4 vCPUs (Intel Xeon)."]}}